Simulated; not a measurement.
{"formula": "ScTiO", "space_group": "P4/nmm", "property": "relaxed structure and formation energy", "method": {"name": "r²SCAN", "program": "dft", "known_error": "On oxides and halides in our tests, it missed measured formation enthalpies by 0.07 eV per atom and volumes by 1% on average. Its competing phases and elements may have used any of our builds. Put on one zero, their energies agreed within 0.13 meV per atom in nine of ten, but about one magnetic run in fifty ended in another state."}, "notes": ["The hull is built from a list of measured and predicted phases of these elements, in the same method. Most of those were relaxed by a learned potential and then loosely by DFT, which in a few left the potential's cell as it was.", "In our tests the cohesive energies of 22 transition metals missed by 0.4 eV per atom on average, and a compound carries its elements' errors in proportion.", "The states at the Fermi level are averaged over about 0.1 eV.", "The formation energy is relative to hcp Sc (ferromagnetic in r²SCAN, unlike the real metal; the moments lower that metal by about 40 meV per Sc atom), ω-Ti (lower in r²SCAN than its usual form) and O₂ molecules.", "Our list of phases has no other structure of this formula, so none was compared.", "Without a U, r²SCAN can turn an insulating oxide or halide with moments into a metal.", "r²SCAN can give a metal moments that are too large, or that the real one lacks, and can choose the wrong order."], "caution": "Some of these results are doubtful; see the notes after them.", "structure": {"origin_choice": 2, "cell": {"a": 3.191, "c": 7.862}, "sites": [["Sc", "2c", 0.25, 0.25, 0.1511], ["Ti", "2c", 0.25, 0.25, 0.5936], ["O", "2c", 0.25, 0.25, 0.872]], "relaxed_in": "r²SCAN", "before_relaxation": {"source": "a calculated one from the Alexandria database", "space_group": "P4/nmm", "origin_choice": 2, "cell": {"a": 3.176, "c": 8.02}, "sites": [["Sc", "2c", 0.25, 0.25, 0.1481], ["Ti", "2c", 0.25, 0.25, 0.5958], ["O", "2c", 0.25, 0.25, 0.871]]}}, "values": {"formation_energy_eV_per_atom": -2.114, "energy_above_hull_meV_per_atom": 29, "cohesive_energy_eV_per_atom": 5.97, "band_gap_eV": 0.0, "states_at_fermi_level_per_eV_per_atom": 0.61, "unenhanced_sommerfeld_coefficient_mJ_per_K2_per_mol_of_atoms": 1.44, "density_g_per_cm3": 4.51, "volume_Å3_per_atom": 13.34, "magnetic_order": "antiferromagnetic", "kind_of_order_is_decided_in_this_method": true, "net_moment_μB_per_formula_unit": 0.0, "dimensions_of_bonding": 3, "is_polar": false, "nearest_neighbours_Å": {"Sc–O": 2.19, "Ti–O": 2.19}, "neighbours": {"Sc": "5 O (1 at 2.19 and 4 at 2.26 Å), 5 Ti (4 at 3.02 and 1 at 3.48 Å) and 8 Sc (4 at 3.19 and 4 at 3.28 Å)", "Ti": "1 O at 2.19 Å, 8 Ti (4 at 2.69 and 4 at 3.19 Å) and 5 Sc (4 at 3.02 and 1 at 3.48 Å)", "O": "1 Ti at 2.19 Å and 5 Sc (1 at 2.19 and 4 at 2.26 Å) [OTiSc₅ octahedron, angles 85 to 95°]"}, "lowest_mixture_of_other_formulas": [{"formula": "Sc2O3", "space_group": "Ia-3", "share_of_atoms": 0.556, "formation_energy_eV_per_atom": -3.857, "structure_is_from": "the Materials Project"}, {"formula": "Ti", "share_of_atoms": 0.333}, {"formula": "Sc", "share_of_atoms": 0.111}], "energy_above_that_mixture_meV_per_atom": 29}, "notes_on_the_results": {"notes": ["A learned potential took the relaxation's first steps, and DFT finished it. Its relaxation looked for no distortion of lower symmetry, except any that an order of spins or orbitals brings. A separate calculation of its harmonic phonons, in the same method, gave an imaginary mode. That may mean that the crystal would distort at 0 K, but in a metal or a magnet it can also be only an error of that calculation. These values are for the structure as given.", "Through its 5 O, Sc shares edges with 8 Sc, and corners with 4 Sc (Sc–O–Sc 171°). That count leaves out Ti.", "The relaxed crystal is itself among the listed phases, one from Alexandria.", "In its magnetic order, a distortion strains the crystal by up to 1.0%, which is averaged out in the structure that is given."]}, "run_times": {"relaxation_and_ground_state": ["The learned potential PET-MAD, first guess at the structure, which DFT may not use (6 atoms): 13 s on 4 vCPUs (Intel Xeon).", "r²SCAN single point, 9 runs: from 5 s (6 atoms, 384 k-points, light settings) to 18 s (6 atoms, 1,152 k-points, spin-polarised) on 4 vCPUs (AMD EPYC), summing to 1.7 min.", "r²SCAN single point, 3 runs (spin-polarised): from 9 s (12 atoms, 192 k-points, light settings) to 14 s (24 atoms, 96 k-points, light settings) on 16 vCPUs (AMD EPYC), summing to 36 s.", "r²SCAN relaxation, 3 runs (spin-polarised): from 8 s (6 atoms, 486 k-points, 5 steps) to 19 s (12 atoms, 240 k-points, 7 steps) on 16 vCPUs (AMD EPYC), summing to 42 s.", "r²SCAN single point, 2 runs (spin-polarised, light settings): 27 s (12 atoms, 256 k-points) and 41 s (6 atoms, 384 k-points) on 4 vCPUs (AMD EPYC).", "r²SCAN single point (24 atoms, 128 k-points, spin-polarised, light settings): 33 s on 16 vCPUs (AMD EPYC).", "r²SCAN single point with band energies (12 atoms, 560 k-points, bands at 254 k-points, spin-polarised): 18 s on 16 vCPUs (AMD EPYC).", "Together these used 47 vCPU-minutes."]}}